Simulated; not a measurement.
{"molecule": "Hf(allyl)(NMe2)3", "what": "How (allyl)tris(dimethylamido)hafnium ionises, takes up an electron and breaks into ions, in the gas", "formula": "C9H23HfN3", "ligands": {"allyl": "allyl", "NMe2": "dimethylamido"}, "about": "Each species is calculated as one molecule in vacuum, in its lowest form found. Molecules are chosen to fill series, and some have never been made.", "series": ["The ions of Hf(NMe2)3X, in the gas", "Ions by the loss of X from Hf(NMe2)3X, in the gas", "Ions by the loss of NMe2 from Hf(NMe2)3X, in the gas"], "method": {"program": "PySCF 2.15.1, with density fitting. Our own code converges most of its orbitals, by direct minimisation, moves the atoms, and does some of its sums in a faster order.", "structures": "Relaxed in ωB97X-D3(BJ) and def2-TZVP (def2-SVP on C and H past 12 atoms), with core potentials beyond Kr, and with diffuse s and p functions for an anion. Differences of its forces gave the harmonic vibrations. Hirshfeld's charges and spins rest on spherical, spin-restricted Hartree–Fock atoms in their ground configurations, with fractional fillings.", "search": "A neutral's shapes, conformers and spins were searched with the learned potential OrbMol-v2, and then with DFT. Each ion was relaxed in its likely spins, first in def2-SVP, from the neutral's structure, from forms that the potential proposed and, with up to 8 atoms, from stretched and bent ones. NMe2⁺ also started with a hydrogen moved on to the radical's N, O or S. An ion is given in the lowest form that any start reached, even if its bonds changed. Other isomers weren't searched for, and may lie lower.", "energies": "Differences of single points on those structures, with all electrons and scalar relativity (X2C), in x2c-TZVPPall with diffuse s, p and d functions (on H, x2c-TZVPall with a diffuse s). Each electronic state is the lowest found in ωB97X-D3(BJ), and the other methods start from it. Open shells are unrestricted, and so is a singlet where that was found to lower it. The main method is ωB97M-V, whose VV10 term is added after convergence, and B2GP-PLYP is a double hybrid. Each species has the spin that is lowest in ωB97M-V, unless all three other functionals put another lower. PBE0, and r²SCAN more so, tend to spread a hole or an extra electron too widely, which makes such ions too stable. An anion counts only if it holds its electron, in ωB97M-V and at its own structure, since the energy of one that doesn't depends on the basis.", "shared_terms": "Every method's value includes the same spin–orbit shift, from two-component X2C with Boettger's screening, in a split-valence basis, with 30% exact and 70% non-collinear Slater exchange, whose spin part is scaled where a transition metal's spin would otherwise change. In tests that scaling itself lowered a state by up to 0.14 eV (2% of an ionisation energy), and which states had it isn't recorded. The shift can also miss much of a degenerate level's lowering, which matters most in small radicals of heavy metals. Adiabatic values and thresholds are for 0 K, with the same unscaled zero-point energies. Vertical ones have none. An affinity is positive where the anion lies below the neutral.", "neutrals_whose_search_was_refined_in_PBE0-D3(BJ)_in_dft": ["Hf(allyl)(NMe2)3", "Hf(NMe2)3", "allyl", "NMe2"]}, "checks_against_measurements": ["On 24 measured vertical ionisation energies of transition metals' compounds (d⁰ and d¹⁰ halides and oxides, metallocenes and two carbonyls), ωB97M-V is off by a mean of 0.22 eV (2.3%), which passes the limit of 5% that was set beforehand, as do its trends. It had no case like this one, so this counts as unchecked.", "On 23 measured adiabatic ionisation energies of transition metals' compounds (small oxides, carbonyls, Cp compounds and three monofluorides), ωB97M-V is off by a mean of 0.22 eV (2.9%), which passes the limit of 5% that was set beforehand, as do its trends. It had no case like this one, so this counts as unchecked.", "On 36 measured adiabatic electron affinities of transition metals' compounds (mostly oxides and carbonyls, with only two halides), ωB97M-V is off by a mean of 0.20 eV (9.8%), which passes the limit of 12% that was set beforehand, as do its trends. It had no case like this one, so this counts as unchecked.", "On 14 measured vertical detachment energies (two thirds of them of metal halides' closed-shell anions), ωB97M-V is off by a mean of 0.13 eV (2.7%), but that is too few to judge. It gave no value for 1 more. Its mean signed error is -2.0%, and its largest is 0.22 eV. Its differences between related molecules are 17% off, and 5 of the 5 that are clearly not zero have the right sign. The other methods' mean errors are PBE0-D3(BJ) 11.1% on 14, r²SCAN-D4 15.0% on 14, B2GP-PLYP-D3(BJ) 5.4% on 14, CCSD(T) 1.2% on 14.", "On 16 measured thresholds of dissociative ionisation (of halomethanes, three hydrides and three carbonyls), ωB97M-V is off by a mean of 0.25 eV (2.1%), which passes the limit of 3% that was set beforehand, as do its trends. It had no case like this one, so this counts as unchecked.", "Vertical affinities and the other thresholds have no check of their own."], "check_of_the_search": "120 of these molecules, of up to 25 atoms, were drawn at random and calculated again from other starts, with twice the search. Of 63 main-group ones, 59 kept their ionisation energies and adiabatic affinity within 0.05 eV (about 0.5% of an ionisation energy), and in 1 a value changed by over 0.2 eV or only one search found the ion. Of 57 with a transition metal, 54 kept their ionisation energies and adiabatic affinity within 0.05 eV (about 0.5% of an ionisation energy), and in none a value changed by over 0.2 eV or only one search found the ion.", "check_in_a_second_code": "Psi4 1.11 repeated ωB97M-V's single points for 56 small molecules drawn at random, from its own first guess and with no search for the electronic state. Of 99 adiabatic ionisation energies and affinities, 88 agree within 0.02 eV (about 0.2% of an ionisation energy, or 1% of an affinity), and 9 differ by over 0.1 eV. In 8 of those Psi4's total energies are the higher, as they would be if it stopped in a higher state. The median difference is 0.3 meV. ", "ionisation": {"vertical_ionisation_energy": {"eV": {"ωB97M-V": 7.27, "PBE0-D3(BJ)": 6.87, "r²SCAN-D4": 6.65, "B2GP-PLYP-D3(BJ)": 7.24}, "agreement": "They agree on its sign, and span 0.62 eV (9% of ωB97M-V's).", "of_which_eV": {"spin–orbit": 0.0}}, "adiabatic_ionisation_energy": {"eV": {"ωB97M-V": 6.69, "PBE0-D3(BJ)": 6.44, "r²SCAN-D4": 6.33, "B2GP-PLYP-D3(BJ)": 6.62}, "agreement": "They agree on its sign, and span 0.36 eV (5% of ωB97M-V's).", "of_which_eV": {"zero-point": 0.03, "spin–orbit": 0.01}}, "the_ion's_relaxation_from_the_neutral's_structure_in_ωB97M-V_eV": -0.62, "the_orbital_that_is_emptied_in_ωB97M-V": {"percent_on": {"N 2p": 70, "H 1s": 16, "C 2p": 7, "Hf 5d": 5}, "rms_radius_Å": 2.3, "without_that_electron_it_is_a": "doublet"}}, "attachment": {"adiabatic_electron_affinity": {"eV": {"ωB97M-V": 0.1, "PBE0-D3(BJ)": 0.13, "r²SCAN-D4": 0.14, "B2GP-PLYP-D3(BJ)": -0.01}, "agreement": "They leave its sign open, as one is within 0.05 eV of zero, and span 0.15 eV (150% of ωB97M-V's).", "of_which_eV": {"zero-point": 0.16, "spin–orbit": -0.02}}, "anion's_vertical_detachment_energy": {"eV": {"ωB97M-V": 0.89, "PBE0-D3(BJ)": 0.9, "r²SCAN-D4": 0.87, "B2GP-PLYP-D3(BJ)": 0.78}, "agreement": "They agree on its sign, and span 0.12 eV (13% of ωB97M-V's).", "of_which_eV": {"spin–orbit": 0.0}}, "the_extra_electron's_orbital_in_the_relaxed_anion_in_ωB97M-V": {"percent_on": {"C 2p": 52, "Hf 5d": 27, "H 1s": 7, "beyond the free atoms' filled and partly filled shells": 6}, "rms_radius_Å": 2.0, "without_that_electron_it_is_a": "singlet"}, "notes": ["At the neutral's structure, Hf(allyl)(NMe2)3⁻ isn't bound in these calculations, so no vertical affinity is given."]}, "breaking": {"a_threshold_is": "The least energy that an electron has to bring, for two parts at rest in their lowest forms. An ion can appear later than that, since no barrier or rate of breaking is calculated, and attachment happens only at the molecule's resonances, which aren't calculated either. A negative threshold means that the step gives out energy. To break a bond into neutrals or an ion pair, an electron usually has to excite the molecule first, which can take several eV more than the energy given. Only the breaks that are listed were calculated, and another, such as one within a ligand or the loss of H2 or HX, may need less.", "breaks": [{"parts": [{"species": "Hf(NMe2)3", "name": "tris(dimethylamido)hafnium", "spins": {"Hf(NMe2)3": "doublet", "Hf(NMe2)3⁺": "singlet", "Hf(NMe2)3⁻": "singlet"}, "in_ωB97M-V_eV": {"adiabatic ionisation energy": 5.23, "adiabatic electron affinity": 0.11}}, {"species": "allyl", "name": "allyl radical", "spins": {"allyl": "doublet", "allyl⁺": "singlet", "allyl⁻": "singlet"}, "in_ωB97M-V_eV": {"adiabatic ionisation energy": 8.01, "adiabatic electron affinity": 0.49}}], "thresholds": [{"bond dissociation energy at 0 K": "Hf(allyl)(NMe2)3 → Hf(NMe2)3 + allyl", "eV": {"ωB97M-V": 3.07, "PBE0-D3(BJ)": 2.86, "r²SCAN-D4": 2.75, "B2GP-PLYP-D3(BJ)": 3.06}, "agreement": "They agree on its sign, and span 0.32 eV (10% of ωB97M-V's).", "of_which_eV": {"zero-point": -0.09, "spin–orbit": 0.03}}, {"dissociative ionisation": "e⁻ + Hf(allyl)(NMe2)3 → Hf(NMe2)3⁺ + allyl + 2 e⁻", "eV": {"ωB97M-V": 8.3, "PBE0-D3(BJ)": 8.1, "r²SCAN-D4": 8.0, "B2GP-PLYP-D3(BJ)": 8.23}, "agreement": "They agree on its sign, and span 0.30 eV (4% of ωB97M-V's).", "of_which_eV": {"zero-point": -0.02, "spin–orbit": 0.0}, "dissociation_energy_of_Hf(allyl)(NMe2)3⁺_into_these_in_ωB97M-V_eV": 1.61}, {"dissociative ionisation": "e⁻ + Hf(allyl)(NMe2)3 → Hf(NMe2)3 + allyl⁺ + 2 e⁻", "eV": {"ωB97M-V": 11.08, "PBE0-D3(BJ)": 11.05, "r²SCAN-D4": 11.06, "B2GP-PLYP-D3(BJ)": 11.03}, "agreement": "They agree on its sign, and span 0.05 eV (0% of ωB97M-V's).", "of_which_eV": {"zero-point": -0.02, "spin–orbit": 0.03}, "dissociation_energy_of_Hf(allyl)(NMe2)3⁺_into_these_in_ωB97M-V_eV": 4.39}, {"dissociative attachment": "e⁻ + Hf(allyl)(NMe2)3 → Hf(NMe2)3⁻ + allyl", "eV": {"ωB97M-V": 2.96, "PBE0-D3(BJ)": 2.76, "r²SCAN-D4": 2.67, "B2GP-PLYP-D3(BJ)": 2.85}, "agreement": "They agree on its sign, and span 0.29 eV (10% of ωB97M-V's).", "of_which_eV": {"zero-point": -0.18, "spin–orbit": 0.05}, "dissociation_energy_of_Hf(allyl)(NMe2)3⁻_into_these_in_ωB97M-V_eV": 3.06}, {"dissociative attachment": "e⁻ + Hf(allyl)(NMe2)3 → Hf(NMe2)3 + allyl⁻", "eV": {"ωB97M-V": 2.59, "PBE0-D3(BJ)": 2.46, "r²SCAN-D4": 2.42, "B2GP-PLYP-D3(BJ)": 2.59}, "agreement": "They agree on its sign, and span 0.17 eV (7% of ωB97M-V's).", "of_which_eV": {"zero-point": -0.16, "spin–orbit": 0.03}, "dissociation_energy_of_Hf(allyl)(NMe2)3⁻_into_these_in_ωB97M-V_eV": 2.69}, {"ion pair": "e⁻ + Hf(allyl)(NMe2)3 → Hf(NMe2)3⁺ + allyl⁻ + e⁻", "eV": {"ωB97M-V": 7.82, "PBE0-D3(BJ)": 7.7, "r²SCAN-D4": 7.66, "B2GP-PLYP-D3(BJ)": 7.76}, "agreement": "They agree on its sign, and span 0.16 eV (2% of ωB97M-V's).", "of_which_eV": {"zero-point": -0.09, "spin–orbit": 0.0}}]}, {"parts": [{"species": "Hf(allyl)(NMe2)2", "name": "(allyl)bis(dimethylamido)hafnium", "spins": {"Hf(allyl)(NMe2)2": "doublet", "Hf(allyl)(NMe2)2⁺": "singlet", "Hf(allyl)(NMe2)2⁻": "singlet"}, "in_ωB97M-V_eV": {"adiabatic ionisation energy": 5.35, "adiabatic electron affinity": 0.46}}, {"species": "NMe2", "name": "dimethylaminyl radical", "spins": {"NMe2": "doublet", "NMe2⁺": "singlet", "NMe2⁻": "singlet"}, "in_ωB97M-V_eV": {"adiabatic ionisation energy, to NMe2⁺ (rearranged)": 5.76, "adiabatic electron affinity": 0.47}, "notes": ["NMe2⁺ has 1 stretched or broken C–H bond (1.97 Å) and 1 new N–H contact at a bonding distance (1.02 Å).", "In the search's def2-SVP, the lowest form with the neutral's bonds is a triplet 3.2 eV higher, which may not be a minimum."]}], "thresholds": [{"bond dissociation energy at 0 K": "Hf(allyl)(NMe2)3 → Hf(allyl)(NMe2)2 + NMe2", "eV": {"ωB97M-V": 3.59, "PBE0-D3(BJ)": 3.34, "r²SCAN-D4": 3.28, "B2GP-PLYP-D3(BJ)": 3.64}, "agreement": "They agree on its sign, and span 0.36 eV (10% of ωB97M-V's).", "of_which_eV": {"zero-point": -0.15, "spin–orbit": 0.03}}, {"dissociative ionisation": "e⁻ + Hf(allyl)(NMe2)3 → Hf(allyl)(NMe2)2⁺ + NMe2 + 2 e⁻", "eV": {"ωB97M-V": 8.94, "PBE0-D3(BJ)": 8.76, "r²SCAN-D4": 8.74, "B2GP-PLYP-D3(BJ)": 8.97}, "agreement": "They agree on its sign, and span 0.23 eV (3% of ωB97M-V's).", "of_which_eV": {"zero-point": -0.06, "spin–orbit": 0.02}, "dissociation_energy_of_Hf(allyl)(NMe2)3⁺_into_these_in_ωB97M-V_eV": 2.25}, {"dissociative ionisation": "e⁻ + Hf(allyl)(NMe2)3 → Hf(allyl)(NMe2)2 + NMe2⁺ (rearranged) + 2 e⁻", "eV": {"ωB97M-V": 9.35, "PBE0-D3(BJ)": 9.23, "r²SCAN-D4": 9.27, "B2GP-PLYP-D3(BJ)": 9.38}, "agreement": "They agree on its sign, and span 0.15 eV (2% of ωB97M-V's).", "of_which_eV": {"zero-point": 0.0, "spin–orbit": 0.03}, "dissociation_energy_of_Hf(allyl)(NMe2)3⁺_into_these_in_ωB97M-V_eV": 2.66}, {"dissociative attachment": "e⁻ + Hf(allyl)(NMe2)3 → Hf(allyl)(NMe2)2⁻ + NMe2", "eV": {"ωB97M-V": 3.13, "PBE0-D3(BJ)": 3.0, "r²SCAN-D4": 3.0, "B2GP-PLYP-D3(BJ)": 3.26}, "agreement": "They agree on its sign, and span 0.26 eV (8% of ωB97M-V's).", "of_which_eV": {"zero-point": -0.28, "spin–orbit": 0.03}, "dissociation_energy_of_Hf(allyl)(NMe2)3⁻_into_these_in_ωB97M-V_eV": 3.23}, {"dissociative attachment": "e⁻ + Hf(allyl)(NMe2)3 → Hf(allyl)(NMe2)2 + NMe2⁻", "eV": {"ωB97M-V": 3.12, "PBE0-D3(BJ)": 2.94, "r²SCAN-D4": 2.88, "B2GP-PLYP-D3(BJ)": 3.18}, "agreement": "They agree on its sign, and span 0.30 eV (10% of ωB97M-V's).", "of_which_eV": {"zero-point": -0.22, "spin–orbit": 0.03}, "dissociation_energy_of_Hf(allyl)(NMe2)3⁻_into_these_in_ωB97M-V_eV": 3.23}, {"ion pair": "e⁻ + Hf(allyl)(NMe2)3 → Hf(allyl)(NMe2)2⁺ + NMe2⁻ + e⁻", "eV": {"ωB97M-V": 8.47, "PBE0-D3(BJ)": 8.36, "r²SCAN-D4": 8.34, "B2GP-PLYP-D3(BJ)": 8.5}, "agreement": "They agree on its sign, and span 0.16 eV (2% of ωB97M-V's).", "of_which_eV": {"zero-point": -0.14, "spin–orbit": 0.02}}]}], "notes": ["In ωB97M-V the lowest dissociative ionisation here is e⁻ + Hf(allyl)(NMe2)3 → Hf(NMe2)3⁺ + allyl + 2 e⁻, at 8.30 eV. It's the lowest in the other methods too.", "In ωB97M-V the lowest dissociative attachment here is e⁻ + Hf(allyl)(NMe2)3 → Hf(NMe2)3 + allyl⁻, at 2.59 eV. It's the lowest in the other methods too."]}, "structures": [{"species": "Hf(allyl)(NMe2)3", "spin": "singlet", "in_ωB97X-D3(BJ)": {"parts": [{"part": "Hf", "count": 1, "Hirshfeld_charge_e": 0.64}, {"part": "allyl", "count": 1, "distances_Å": {"Hf–C": [2.324, 2.551, 2.697]}, "Hirshfeld_charge_e": -0.12}, {"part": "NMe2", "count": 1, "distances_Å": {"Hf–N": 2.03}, "Hirshfeld_charge_e": -0.14}, {"part": "NMe2", "count": 1, "distances_Å": {"Hf–N": 2.047}, "Hirshfeld_charge_e": -0.18}, {"part": "NMe2", "count": 1, "distances_Å": {"Hf–N": 2.058}, "Hirshfeld_charge_e": -0.2}], "angles_degrees": {"N–Hf–N": [102, 105, 110], "N–Hf–allyl": [102, 108, 130]}, "zero_point_energy_eV": 8.573, "atoms_Å": "Hf 0.000 0.000 0.000; C -0.316 -2.286 0.273; C 0.434 -2.323 -0.961; C 1.683 -1.790 -1.112; H 0.266 -2.481 1.187; H -1.298 -2.768 0.278; H -0.116 -2.575 -1.880; H 2.302 -1.555 -0.236; H 2.160 -1.706 -2.090; C 1.101 0.165 2.755; N 1.317 0.644 1.403; C 2.441 1.546 1.281; H 0.937 0.998 3.467; H 1.955 -0.433 3.130; H 0.203 -0.478 2.799; H 3.392 1.061 1.577; H 2.547 1.881 0.237; H 2.318 2.445 1.917; C -2.217 1.536 1.738; N -1.812 0.727 0.615; C -2.905 0.395 -0.274; H -1.350 1.770 2.375; H -2.973 1.027 2.371; H -2.662 2.500 1.414; H -2.540 -0.199 -1.134; H -3.394 1.296 -0.695; H -3.687 -0.212 0.226; C 0.100 2.454 -1.586; N 0.303 1.025 -1.759; C 0.572 0.694 -3.138; H 0.993 3.036 -1.888; H -0.760 2.830 -2.177; H -0.105 2.698 -0.528; H 1.525 1.136 -3.495; H 0.638 -0.395 -3.276; H -0.228 1.067 -3.810"}}, {"species": "Hf(allyl)(NMe2)3⁺", "spin": "doublet", "⟨S²⟩_in_ωB97M-V": 0.76, "starts_relaxed": {"by the learned potential": 36, "by DFT": 3}, "in_ωB97X-D3(BJ)": {"parts": [{"part": "Hf", "count": 1, "Hirshfeld_charge_e": 0.67, "Hirshfeld_spin": -0.01}, {"part": "allyl", "count": 1, "distances_Å": {"Hf–C": [2.406, 2.444, 2.476]}, "Hirshfeld_charge_e": 0.06, "Hirshfeld_spin": 0.1}, {"part": "NMe2", "count": 2, "distances_Å": {"Hf–N": 2.003}, "Hirshfeld_charge_e": -0.03, "Hirshfeld_spin": 0.04}, {"part": "NMe2", "count": 1, "distances_Å": {"Hf–N": 2.229}, "Hirshfeld_charge_e": 0.33, "Hirshfeld_spin": 0.86}], "angles_degrees": {"N–Hf–N": [98, 103, 117], "N–Hf–allyl": [107, 114]}, "zero_point_energy_eV": 8.603, "atoms_Å": "Hf 0.000 0.000 0.000; C 0.215 -2.385 0.484; C 0.268 -2.291 -0.902; C 1.143 -1.412 -1.578; H 1.119 -2.195 1.078; H -0.564 -2.973 0.975; H -0.585 -2.690 -1.467; H 2.137 -1.238 -1.136; H 1.110 -1.348 -2.668; C 0.489 1.625 2.522; N 1.039 0.657 1.582; C 2.396 0.253 1.912; H 1.116 2.532 2.576; H 0.410 1.202 3.539; H -0.520 1.941 2.210; H 2.441 -0.243 2.899; H 2.790 -0.460 1.168; H 3.083 1.119 1.939; C -2.535 -0.128 -1.269; N -1.962 0.383 -0.030; C -2.957 0.941 0.870; H -1.744 -0.538 -1.931; H -3.050 0.663 -1.844; H -3.255 -0.946 -1.086; H -2.491 1.270 1.810; H -3.726 0.190 1.123; H -3.466 1.809 0.416; C 0.032 2.014 -2.594; N 0.793 1.424 -1.520; C 2.186 1.804 -1.512; H 0.146 3.113 -2.579; H 0.421 1.659 -3.566; H -1.031 1.760 -2.512; H 2.271 2.896 -1.366; H 2.730 1.299 -0.704; H 2.654 1.563 -2.482"}}, {"species": "Hf(allyl)(NMe2)3⁻", "spin": "doublet", "⟨S²⟩_in_ωB97M-V": 0.75, "starts_relaxed": {"by the learned potential": 36, "by DFT": 3}, "in_ωB97X-D3(BJ)": {"parts": [{"part": "Hf", "count": 1, "Hirshfeld_charge_e": 0.64, "Hirshfeld_spin": 0.28}, {"part": "allyl", "count": 1, "distances_Å": {"Hf–C": [2.338, 2.349, 2.413]}, "Hirshfeld_charge_e": -0.61, "Hirshfeld_spin": 0.63}, {"part": "NMe2", "count": 1, "distances_Å": {"Hf–N": 2.117}, "Hirshfeld_charge_e": -0.35, "Hirshfeld_spin": 0.03}, {"part": "NMe2", "count": 1, "distances_Å": {"Hf–N": 2.096}, "Hirshfeld_charge_e": -0.31, "Hirshfeld_spin": 0.03}, {"part": "NMe2", "count": 1, "distances_Å": {"Hf–N": 2.146}, "Hirshfeld_charge_e": -0.36, "Hirshfeld_spin": 0.03}], "angles_degrees": {"N–Hf–N": [97, 98, 109], "N–Hf–allyl": [109, 117, 124]}, "zero_point_energy_eV": 8.41, "atoms_Å": "Hf 0.000 0.000 0.000; C 0.111 -2.142 1.106; C -0.172 -2.323 -0.299; C 0.798 -1.801 -1.259; H 1.148 -2.325 1.442; H -0.649 -2.466 1.830; H -1.162 -2.667 -0.630; H 1.859 -2.043 -1.061; H 0.542 -1.896 -2.324; C 1.869 2.193 1.272; N 1.105 0.990 1.510; C 1.199 0.598 2.895; H 2.942 2.068 1.548; H 1.495 3.059 1.867; H 1.831 2.473 0.209; H 0.799 1.381 3.581; H 0.635 -0.328 3.074; H 2.253 0.417 3.212; C -3.001 0.110 -0.790; N -2.038 0.435 0.226; C -2.628 1.084 1.365; H -2.503 -0.358 -1.657; H -3.538 1.010 -1.171; H -3.780 -0.603 -0.435; H -1.854 1.325 2.113; H -3.393 0.450 1.871; H -3.139 2.039 1.096; C 1.332 1.280 -2.685; N 0.377 1.365 -1.613; C -0.270 2.654 -1.607; H 0.865 1.454 -3.684; H 2.148 2.037 -2.593; H 1.802 0.285 -2.703; H -0.800 2.866 -2.566; H -1.019 2.710 -0.800; H 0.446 3.499 -1.458"}}], "run_times": ["ωB97X-D3(BJ) relaxations of a neutral species, with its vibrations, and its single points in four functionals and with spin–orbit coupling, and its ions at that structure, its Hartree–Fock orbitals and its dipole in small fields, in PySCF, 3 runs (27 to 36 atoms): 2,601 to 4,232 s each on 16 vCPUs (AMD EPYC).", "search over the ions' shapes, conformers and spins, with the learned potential OrbMol-v2, 5 runs (8 to 36 atoms): 38 to 483 s each on 4 vCPUs (AMD EPYC).", "ωB97X-D3(BJ) relaxations of a cation, with its vibrations, and its single points in four functionals and with spin–orbit coupling, in PySCF, 3 runs (27 to 36 atoms): 1,479 to 4,916 s each on 16 vCPUs (AMD EPYC).", "ωB97X-D3(BJ) relaxations of an anion, with its vibrations, and its single points in four functionals and with spin–orbit coupling, in PySCF, 3 runs (27 to 36 atoms): 2,493 to 5,850 s each on 16 vCPUs (AMD EPYC, Intel Xeon).", "ωB97X-D3(BJ) relaxations of a neutral species, with its vibrations, and its single points in four functionals and with spin–orbit coupling, and its ions at that structure, its Hartree–Fock orbitals and its dipole in small fields, in PySCF, 2 runs (8 to 9 atoms): 275 to 333 s each on 4 vCPUs (AMD EPYC).", "ωB97X-D3(BJ) relaxations of a cation, with its vibrations, and its single points in four functionals and with spin–orbit coupling, in PySCF, 2 runs (8 to 9 atoms): 130 to 185 s each on 4 vCPUs (AMD EPYC, Intel Xeon).", "ωB97X-D3(BJ) relaxations of an anion, with its vibrations, and its single points in four functionals and with spin–orbit coupling, in PySCF, 2 runs (8 to 9 atoms): 205 to 236 s each on 4 vCPUs (AMD EPYC).", "search over shapes, conformers and spins, with the learned potential OrbMol-v2 (27 atoms): 109 s on 4 vCPUs (AMD EPYC)."]}